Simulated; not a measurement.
{"title": "Dissociative adsorption, on bare Rh(111): WCl₅ dissociates at its bond to Cl", "sort": "dissociative adsorption", "process": "Steps of this sort occur in chemical vapour and atomic layer deposition. These molecules and this surface are one of many combinations that were calculated for comparison, and need not be a working process.", "equation": "WCl₅ → WCl₄* + Cl*", "notation": "A star marks what is bound to the surface.", "surface": "bare Rh(111)", "molecules": ["WCl₅, tungsten pentachloride"], "series": [{"series": "on several surfaces: WCl₅ dissociates at its bond to Cl", "what_changes": "the surface", "here": "bare Rh(111)"}, {"series": "on bare Rh(111): MCl₅ dissociates at its bond to Cl", "what_changes": "the central atom M", "here": "W"}, {"series": "on bare Rh(111): WCl₅ loses one Cl after another, the first as it arrives from the gas", "what_changes": "the number of ligands already lost", "here": 0}], "method": {"slab": "The slab was cut from the bulk crystal, with 4 atomic layers. The lowest 2 are held at the bulk's places. The cell has r²SCAN+rVV10's own lattice constants. For this record DFT relaxed all but the 32 held atoms of the slab's 64 (Rh₆₄), in a periodic cell of 10.71 by 10.71 Å at 120° (0.99 nm²) that is 27.5 Å high.", "dft": "Plane-wave PAW DFT in our DFT code, with a cutoff of 510 eV (around which the plane waves fade out), a 3×3 mesh of k-points centred on Γ, Gaussian smearing of 0.2 eV and a dipole correction. Each gas is one molecule in a box, at the same cutoff. Structures were converged on r²SCAN+rVV10's own forces, to 0.03 eV/Å unless a doubt says otherwise, by our optimiser, in which a learned potential only chooses the next point. Each energy is then a single point with a search for lower electronic states, magnetic ones included. That search keeps the metal's magnetic order. The values in rev-vdW-DF2 and RPBE are such single points on r²SCAN+rVV10's structures, and not those methods' own minima or saddles. RPBE has no dispersion term, so can put a state that dispersion binds, as it does a large adsorbed molecule, far too high.", "search": "Paths were searched with the potential PET-MAD (PET-MAD-S 1.6, learned from r²SCAN without spin), with D3(BJ) added. From 6 choices of reacting atoms it relaxed 224 poses with the bonds half made, tried to climb from 32 of them to saddles, and drove the bonds from 20 other starts, and found 46 paths, repeats included. The choices were of these sorts: over one Rh atom; with the molecule's W brought to a Rh atom bonded to nine Rh, and its Cl to a Rh atom bonded to nine Rh; with only the ligand brought to a Rh atom bonded to nine Rh. A second learned potential made 182 further searches for saddles and relaxed 200 poses of the adsorbed gas. 9 of the lowest paths were then tried in DFT. The record gives one that runs downhill from the gas if there is one, and otherwise the lowest, preferring those without side reactions. Each saddle has a negative curvature in DFT, and was followed down on both sides. A lower path, or another reaction altogether, may exist. Any barrier between the gas and the path's start wasn't searched for in DFT.", "zero_point_terms": "They are harmonic, from the vibrations of 8 atoms at and around the reacting bonds, with all the others held. Each is for r²SCAN+rVV10's own states, and needn't suit a method whose value is between others.", "warnings": "The optimiser's points go through the program's interface for dynamics, which can warn of a trajectory's energy whenever the search jumps to an unrelated structure. A real change of electronic state at a given structure shows against its single point, and is then listed as a doubt."}, "known_errors": ["This sort of step missed our check against measurements. Against 10 barriers from the gas to the dissociation of H₂, CH₄ and NH₃ on elemental metals, derived from experiments, r²SCAN+rVV10 was off by 0.34 eV on average (55% of their mean size), and too low in 9. Of 24 differences over 0.3 eV between those cases, r²SCAN+rVV10 had the right sign in 24, and was off by 0.26 eV (35%) on average. Most of the references are for a rigid face, where ours relaxes. That of H₂ on Ru is on the way in from the gas, where ours is a later saddle. No precursor was checked.", "In 97 random steps of this kind, searched with one potential, a second search with twice the tries found a path more than 0.1 eV lower, or one with no barrier, in 16, where barriers averaged 0.9 eV. Three slower ones hadn't ended, and neither search can find a mechanism that wasn't among its routes.", "On our structures, mostly of non-metals, VASP's single points repeated 133 of r²SCAN+rVV10's barriers to 0.008 eV on average (1% of their mean size), and 159 reaction energies to 0.012 eV (1%). A finer k-mesh moved such values by under 0.01 eV on average (under 1%), and by 0.17 eV at most.", "Energies are electronic ones, extrapolated to no smearing, with no zero-point, thermal or entropy terms and no spin–orbit coupling. They hold for this slab and coverage, and the slab's size wasn't varied for this case."], "doubts": ["Some of these results are doubtful; see the notes after them."], "reacting_bonds": {"site_and_mechanism": "with the molecule's W brought to a Rh atom bonded to nine Rh, and its Cl to a Rh atom bonded to nine Rh", "bonds_to_break": ["W65–Cl67"], "pairs_that_the_search_drew_together": ["W65–Rh55", "Cl67–Rh56"]}, "outcome": "One saddle was found on the path.", "values": [{"quantity": "barrier", "definition": "The energy of the saddle less that of the path's start.", "eV": {"r²SCAN+rVV10": 0.16, "rev-vdW-DF2": 0.11, "RPBE": 0.06}, "agreement": "The slab's 2 methods with dispersion span 0.05 eV, or 31% of r²SCAN+rVV10's value.", "zero_point_term_to_add_eV": {"r²SCAN+rVV10": -0.01}}, {"quantity": "saddle's energy from the gas", "definition": "The energy of the saddle less that of the reactants apart. It's negative where the saddle lies below the gas's level.", "eV": {"r²SCAN+rVV10": -4.42, "rev-vdW-DF2": -3.82, "RPBE": -1.56}, "agreement": "The slab's 2 methods with dispersion agree on the sign, and span 0.60 eV, or 14% of r²SCAN+rVV10's value. RPBE, without dispersion, has the same sign as r²SCAN+rVV10.", "zero_point_term_to_add_eV": {"r²SCAN+rVV10": 0.02}}, {"quantity": "reverse barrier", "definition": "The energy of the saddle less that of the path's end.", "eV": {"r²SCAN+rVV10": 0.35, "rev-vdW-DF2": 0.4, "RPBE": 0.32}, "agreement": "The slab's 2 methods with dispersion span 0.05 eV, or 14% of r²SCAN+rVV10's value.", "zero_point_term_to_add_eV": {"r²SCAN+rVV10": 0.0}}, {"quantity": "adsorption energy", "definition": "The energy of the path's start less that of the reactants apart. It's negative where the gas binds, before it reacts. Only places near the reacting sites were searched.", "eV": {"r²SCAN+rVV10": -4.58, "rev-vdW-DF2": -3.93, "RPBE": -1.63}, "agreement": "The slab's 2 methods with dispersion agree on the sign, and span 0.65 eV, or 14% of r²SCAN+rVV10's value. RPBE, without dispersion, has the same sign as r²SCAN+rVV10.", "zero_point_term_to_add_eV": {"r²SCAN+rVV10": 0.03}}, {"quantity": "reaction energy", "definition": "The energy of the path's end less that of the reactants apart. It's negative where the step releases energy. The product is the minimum in which this path ends, and may not be the lowest.", "eV": {"r²SCAN+rVV10": -4.78, "rev-vdW-DF2": -4.22, "RPBE": -1.89}, "agreement": "The slab's 2 methods with dispersion agree on the sign, and span 0.56 eV, or 12% of r²SCAN+rVV10's value. RPBE, without dispersion, has the same sign as r²SCAN+rVV10.", "zero_point_term_to_add_eV": {"r²SCAN+rVV10": 0.02}}, {"quantity": "reaction energy to the lowest product found", "definition": "The same equation's energy, to the lowest product of a separate search over sites and conformers, which a learned potential proposed and DFT relaxed. No path to that product was calculated. This case's series take this value. Its route or site, before it relaxed: with the molecule's W brought to a Rh atom bonded to nine Rh, and its Cl to a Rh atom bonded to nine Rh. In it W65 is bonded to Cl69, Rh51, Cl66, Cl70, Cl68, Rh50 and Rh62; Cl67 is bonded to Rh56, Rh53 and Rh57.", "eV": {"r²SCAN+rVV10": -4.99, "rev-vdW-DF2": -4.41, "RPBE": -2.07}, "agreement": "The slab's 2 methods with dispersion agree on the sign, and span 0.58 eV, or 12% of r²SCAN+rVV10's value. RPBE, without dispersion, has the same sign as r²SCAN+rVV10."}], "rate_constants": {"about": "log₁₀ of rates in s⁻¹ over one saddle at one site, by harmonic transition-state theory. Each takes its method's energies, and r²SCAN+rVV10's quantum vibrations of the atoms that the zero-point terms cover, with those under 50 cm⁻¹ raised to that. The spread is that of the methods with dispersion. It isn't the whole error, since tunnelling, other paths, anharmonic motion and the other atoms' entropy are left out. None is given where a barrier is too low for the theory, or from a molecule that the method binds by under 3kT. They haven't been checked against measurements, and aren't rates of growth or etching.", "tables": [{"of": "From the path's start over the saddle. The molecule can desorb instead, so this doesn't rank gases by how readily they react.", "rates": [{"celsius": 100, "log10_per_second": {"r²SCAN+rVV10": 10.5, "rev-vdW-DF2": 11.3, "RPBE": 11.9}, "spread_in_decades": 0.8}, {"celsius": 200, "log10_per_second": {"r²SCAN+rVV10": 11.0, "rev-vdW-DF2": 11.6, "RPBE": 12.1}, "spread_in_decades": 0.6}, {"celsius": 300, "log10_per_second": {"r²SCAN+rVV10": 11.3, "rev-vdW-DF2": 11.8, "RPBE": 12.2}, "spread_in_decades": 0.5}, {"celsius": 400, "log10_per_second": {"r²SCAN+rVV10": 11.5, "rev-vdW-DF2": 11.9, "RPBE": null}, "spread_in_decades": 0.4}]}, {"of": "Backwards from the path's end over the saddle.", "rates": [{"celsius": 100, "log10_per_second": {"r²SCAN+rVV10": 7.4, "rev-vdW-DF2": 6.7, "RPBE": 7.8}, "spread_in_decades": 0.7}, {"celsius": 200, "log10_per_second": {"r²SCAN+rVV10": 8.4, "rev-vdW-DF2": 7.9, "RPBE": 8.7}, "spread_in_decades": 0.5}, {"celsius": 300, "log10_per_second": {"r²SCAN+rVV10": 9.0, "rev-vdW-DF2": 8.6, "RPBE": 9.3}, "spread_in_decades": 0.4}, {"celsius": 400, "log10_per_second": {"r²SCAN+rVV10": 9.5, "rev-vdW-DF2": 9.2, "RPBE": 9.7}, "spread_in_decades": 0.3}]}]}, "notes": ["In the potential, 1 of the 46 paths that were found reached the product with no saddle.", "In rev-vdW-DF2 the atoms' moments differ much from r²SCAN+rVV10's in the surface before the step, the path's start, the saddle and the path's end.", "In RPBE the atoms' moments differ much from r²SCAN+rVV10's in the surface before the step, the path's start, the saddle and the path's end."], "states": {"about": "All of these are r²SCAN+rVV10's, unless a key names another method. An atom's number is its place in the cell, and a bonded neighbour is any atom within about 1.3 times the sum of the covalent radii, which at a saddle can be a mere contact. Energies count from the surface before the step, with any arriving gas far away. An imaginary wavenumber is from DFT's curvature along a direction that the optimiser's model gave, so its size is a lower limit. Atoms' moments are Hirshfeld's. Where a molecule has no bound empty level, its LUMO is a state of its box. A d band's centre is taken from 10 eV below the Fermi level to 5 eV above. The dipole is the whole cell's, and is positive where its positive end is on top.", "in_order": [{"state": "the surface before the step", "is": "a minimum", "bonded_neighbours_Å": {"Rh55": "9 Rh at 2.66 to 2.68", "Rh56": "9 Rh at 2.66 to 2.68"}, "bader_charges_e": {"Rh55": -0.05, "Rh56": -0.05}, "moments_muB": {"cell": 0.5, "Rh55": -0.46, "Rh56": -0.46}, "work_function_eV": 5.22, "d_band_centres_from_the_fermi_level_eV": {"Rh55": -1.95, "Rh56": -1.95}, "cell's_moment_by_method_muB": {"r²SCAN+rVV10": 0.5, "rev-vdW-DF2": 0.0, "RPBE": 0.0}, "dipole_e_Å": 0.01}, {"state": "the arriving gas", "is": "a molecule of WCl₅", "lengths_Å": {"W65–Cl67": 2.24}, "bonded_neighbours_Å": {"W65": "Cl70 2.23, Cl69 2.23, Cl67 2.24, Cl68 2.31, Cl66 2.31", "Cl67": "W65 2.24"}, "bader_charges_e": {"W65": 2.25, "Cl67": -0.43}, "moments_muB": {"molecule": 1.0, "W65": 0.74}, "homo_lumo_gap_eV": {"r²SCAN+rVV10": 0.53}}, {"state": "the path's start", "is": "a minimum", "energy_eV": -4.58, "lengths_Å": {"W65–Cl67": 2.55, "W65–Rh55": 2.44, "Cl67–Rh56": 2.59}, "bonded_neighbours_Å": {"Rh55": "W65 2.44, 9 Rh at 2.60 to 2.74", "Rh56": "Cl67 2.59, 9 Rh at 2.65 to 2.72", "W65": "Cl69 2.33, Cl70 2.39, Cl68 2.39, Cl67 2.55, Cl66 2.55, Rh55 2.44, Rh59 2.77, Rh54 2.77", "Cl67": "Rh60 2.44, Rh56 2.59, W65 2.55"}, "bader_charges_e": {"Rh55": -0.12, "Rh56": 0.04, "W65": 1.79, "Cl67": -0.47, "sum over the atoms from the gas": -0.6}, "moments_muB": {"cell": 2.98, "Rh55": -0.13, "Rh56": -0.29, "W65": 0.85, "Cl67": 0.01}, "work_function_eV": 5.62, "dipole_e_Å": -0.23, "other_bonds_since_the_reactants": "Rh50–Cl66, Rh51–Cl66, Rh54–W65, Rh54–Cl70, Rh59–W65, Rh59–Cl68 and Rh60–Cl67 formed"}, {"state": "the saddle", "is": "a saddle", "energy_eV": -4.42, "lengths_Å": {"W65–Cl67": 3.16, "W65–Rh55": 2.4, "Cl67–Rh56": 2.41}, "imaginary_wavenumber_per_cm": 93, "bonded_neighbours_Å": {"Rh55": "W65 2.40, 9 Rh at 2.68 to 2.74", "Rh56": "Cl67 2.41, 9 Rh at 2.66 to 2.71", "W65": "Cl69 2.31, Cl70 2.37, Cl68 2.40, Cl66 2.48, Rh55 2.40, Rh54 2.68, Rh59 2.78", "Cl67": "Rh56 2.41, Rh60 2.42"}, "bader_charges_e": {"Rh55": -0.15, "Rh56": 0.07, "W65": 1.77, "Cl67": -0.44, "sum over the atoms from the gas": -0.59}, "moments_muB": {"cell": 2.88, "Rh55": -0.13, "Rh56": -0.19, "W65": 0.76, "Cl67": -0.01}, "work_function_eV": 5.56, "dipole_e_Å": -0.19, "other_bonds_since_the_reactants": "Rh50–Cl66, Rh54–W65, Rh54–Cl70, Rh59–W65, Rh59–Cl68 and Rh60–Cl67 formed"}, {"state": "the path's end", "is": "a minimum", "energy_eV": -4.78, "lengths_Å": {"W65–Cl67": 4.11, "W65–Rh55": 2.3, "Cl67–Rh56": 2.46}, "bonded_neighbours_Å": {"Rh55": "W65 2.30, 9 Rh at 2.65 to 2.76", "Rh56": "Cl67 2.46, 9 Rh at 2.65 to 2.71", "W65": "Cl69 2.29, Cl68 2.38, Cl70 2.43, Cl66 2.44, Rh55 2.30, Rh54 2.63, Rh59 2.81", "Cl67": "Rh57 2.37, Rh56 2.46, Rh60 2.51"}, "bader_charges_e": {"Rh55": -0.19, "Rh56": 0.06, "W65": 1.75, "Cl67": -0.4, "sum over the atoms from the gas": -0.6}, "moments_muB": {"cell": 2.2, "Rh55": -0.1, "Rh56": -0.22, "W65": 0.34, "Cl67": -0.02}, "work_function_eV": 5.28, "dipole_e_Å": -0.04, "other_bonds_since_the_reactants": "Rh50–Cl66, Rh54–W65, Rh54–Cl70, Rh57–Cl67, Rh59–W65, Rh59–Cl68 and Rh60–Cl67 formed"}]}, "structures": {"about": "Positions in Å of the reacting groups and the atoms that hold them, with the vacuum along +z. The slab is periodic in its plane, so two bonded atoms may be printed a cell apart. The minima and saddles are r²SCAN+rVV10's.", "the path's start": "Rh50 3.98 -0.82 12.53; Rh51 2.67 1.54 12.54; Rh54 6.69 -0.79 12.68; Rh55 5.36 1.55 12.42; Rh56 4.02 3.88 12.54; Rh57 5.35 6.22 12.48; Rh59 8.05 1.56 12.68; Rh60 6.71 3.92 12.53; W65 6.18 1.08 14.66; Cl66 3.72 0.41 14.62; Cl67 5.52 3.54 14.62; Cl68 8.46 1.73 15.00; Cl69 5.78 1.31 16.95; Cl70 6.76 -1.22 15.01", "the saddle": "Rh50 3.98 -0.79 12.55; Rh51 2.67 1.55 12.49; Rh54 6.72 -0.80 12.64; Rh55 5.35 1.55 12.53; Rh56 4.02 3.87 12.55; Rh57 5.36 6.21 12.49; Rh59 8.07 1.56 12.66; Rh60 6.71 3.92 12.52; W65 6.25 0.90 14.66; Cl66 4.07 -0.27 14.85; Cl67 5.37 3.94 14.54; Cl68 8.39 1.92 14.97; Cl69 5.79 1.46 16.85; Cl70 7.19 -1.25 14.96", "the path's end": "Rh50 3.99 -0.80 12.56; Rh51 2.67 1.55 12.49; Rh54 6.71 -0.81 12.57; Rh55 5.34 1.57 12.62; Rh56 4.01 3.86 12.54; Rh57 5.36 6.21 12.52; Rh59 8.07 1.55 12.66; Rh60 6.70 3.91 12.52; W65 6.19 0.78 14.60; Cl66 4.32 -0.77 14.92; Cl67 5.31 4.79 14.42; Cl68 8.17 2.02 15.02; Cl69 5.20 1.94 16.31; Cl70 7.56 -1.21 14.84"}, "notes_on_the_results": {"doubts": ["In r²SCAN+rVV10 this slab is slightly lower with weak magnetic moments, which are probably an artefact of the functional."]}, "run_times": ["search for the step's paths with the learned potential PET-MAD and D3(BJ) (70 atoms): 1,255 s on 16 vCPUs (AMD EPYC).", "first guesses at the step's saddles with the learned potential PET-MAD and D3(BJ) (70 atoms): 227 s on 16 vCPUs (Intel Xeon).", "searches for saddles and their ends with a learned potential, and not DFT, 3 runs (70 atoms): 22 to 63 s each on one shared H100.", "turning groups about their bonds, with no energies: 2 s on 4 vCPUs (AMD EPYC).", "relaxations with a learned potential, and not DFT, 2 runs (70 atoms): 28 to 42 s each on one shared H100.", "checks of the proposed structures with the learned potential PET-MAD and D3(BJ), 2 runs (70 atoms): 11 to 62 s each on 8 vCPUs (AMD EPYC).", "r²SCAN+rVV10 relaxation in our DFT code, with the learned potential PET-MAD choosing the steps (64 atoms): 392 s on 16 vCPUs (Intel Xeon).", "r²SCAN+rVV10 single point in our DFT code, with a search for lower electronic states (64 atoms): 4,854 s on 16 vCPUs (Intel Xeon).", "r²SCAN+rVV10 relaxation in our DFT code, with the learned potential PET-MAD choosing the steps, 7 runs (64 to 70 atoms): 256 to 1,563 s each on 32 vCPUs (AMD EPYC, Intel Xeon).", "r²SCAN+rVV10 single point in our DFT code, with a search for lower electronic states, 10 runs (64 to 70 atoms): 253 to 1,132 s each on 32 vCPUs (AMD EPYC, AMD EPYC 9755, Intel Xeon).", "r²SCAN+rVV10 relaxation of a molecule in our DFT code, with the learned potential PET-MAD choosing the steps (6 atoms): 114 s on 8 vCPUs (AMD EPYC).", "r²SCAN+rVV10 single point of a molecule in our DFT code, with a search for lower electronic states (6 atoms): 55 s on 8 vCPUs (AMD EPYC).", "r²SCAN+rVV10 search for saddles and their ends in our DFT code, with the learned potential PET-MAD choosing the steps (70 atoms): 19,524 s on 32 vCPUs (AMD EPYC 9755).", "search for the lowest product with the learned potential PET-MAD and D3(BJ) (70 atoms): 218 s on 16 vCPUs (Intel Xeon).", "rev-vdW-DF2 single point in our DFT code, with a search for lower electronic states, 2 runs (64 to 70 atoms): 163 to 227 s each on 32 vCPUs (AMD EPYC, Intel Xeon).", "RPBE single point in our DFT code, with a search for lower electronic states, 2 runs (64 to 70 atoms): 151 to 229 s each on 32 vCPUs (AMD EPYC, AMD EPYC 9755).", "rev-vdW-DF2 single point of a molecule in our DFT code, with a search for lower electronic states (6 atoms): 60 s on 8 vCPUs (AMD EPYC).", "RPBE single point of a molecule in our DFT code, with a search for lower electronic states (6 atoms): 35 s on 8 vCPUs (AMD EPYC).", "rev-vdW-DF2 single points on 3 structures in our DFT code, with a search for lower electronic states (70 atoms): 1,713 s on 32 vCPUs (Intel Xeon).", "RPBE single points on 3 structures in our DFT code, with a search for lower electronic states (70 atoms): 704 s on 32 vCPUs (AMD EPYC).", "r²SCAN+rVV10 force constants by finite differences in our DFT code, 4 runs (64 to 70 atoms): 461 to 5,380 s each on 32 vCPUs (AMD EPYC, Intel Xeon).", "r²SCAN+rVV10 force constants by finite differences in our DFT code (6 atoms): 316 s on 8 vCPUs (AMD EPYC)."]}